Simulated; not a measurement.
{"formula": "FeCO3", "space_group": "R-3c", "property": "the elastic constants, and the bulk, shear and Young's moduli", "method": {"name": "small strains, starting from the crystal as relaxed in revTPSS", "program": "VASP 6.6.1", "run_in": "revTPSS", "as_run": ["VASP strained the relaxed crystal, in revTPSS."], "by_quantity": ["bulk modulus: revTPSS, Hill's mean"], "in_general": "The cell is strained slightly along each independent direction, its atoms are relaxed, and the elastic constants are read from the stresses, in the ground state's own method and magnetic order. The moduli are Hill's means for a dense polycrystal at 0 K. They say how a perfect crystal gives at first, and nothing of when it yields or breaks. Our DFT code, VASP or ABINIT gives the forces and stresses, and our own scripts fit the constants to them. Outside our DFT code they also relax the atoms, and they correct VASP's stress for its cutoff."}, "notes": ["VASP strained the relaxed crystal, in revTPSS."], "structure": {"cell": {"a": 4.685, "c": 15.234}, "sites": [["Fe", "6b", 0, 0, 0], ["C", "6a", 0, 0, 0.25], ["O", "18e", 0.2764, 0, 0.25]], "relaxed_in": "revTPSS", "starting_structure": "a measured one from the Crystallography Open Database"}, "values": {"bulk_modulus_in_GPa": 119, "shear_modulus_in_GPa": 46, "Young's_modulus_in_GPa": 122}, "notes_on_the_results": {"notes": ["Elastic constants in GPa (atoms relaxed under strains of about 1%, x along a and y in the plane of a and b, averaged over magnetic domains): C₁₁ = 221, C₁₂ = 111, C₁₃ = 79.9, C₃₃ = 136, C₄₄ = 42.1, C₁₄ = 14.6.", "A polycrystal, by Hill's mean: bulk modulus 119 GPa, shear modulus 45.9 GPa, Young's modulus 122 GPa, Poisson's ratio 0.33."]}, "run_times": {"this_calculation": ["The learned potential PET-OMat, finite-difference Hessian to precondition DFT's relaxation, 9 runs (20 atoms): 8 to 10 s each on 4 vCPUs (AMD EPYC), summing to 83 s.", "VASP, revTPSS relaxation in a fixed cell for the elastic constants, 9 runs (20 atoms, 280 k-points, spin-polarised): from 34 min (2 steps) to 8.7 h (19 steps) on 32 vCPUs, summing to 22 h.", "Together these used 701 vCPU-hours."]}}